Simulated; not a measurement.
{"formula": "Eu2Mo2O7", "space_group": "R-3m", "property": "plasma frequency and Fermi velocity", "method": {"name": "r²SCAN+U (U = 2.7 eV on Mo)", "program": "The DFT code and BoltzTraP2 26.3.1", "known_error": "In our tests on 28 metals, its plasma frequencies missed the measured ones by 13% in the median and were mostly too high, most of all in the magnets Fe and FeSn, at 1.7 and 2.6 times the measured."}, "notes": ["BoltzTraP2 interpolated the bands from 231 irreducible k-points. The sums over the Fermi surface are at 300 K, without spin–orbit coupling. The plasma frequency is Drude's, unscreened. All electrons are taken to have one mean free path λ, which isn't calculated. Correlations that make electrons heavier are left out.", "These figures depend on the U, and this method can leave a real Mott insulator metallic.", "These are the figures of the magnetic order that is given, and can change much with that order.", "The remaining notes are on the crystal's structure and ground state.", "r²SCAN can make the volume of a compound of divalent Eu 5% too small. It also binds trivalent Eu too weakly, by about 0.6 eV for each Eu atom beyond its usual error, in our test against measurement.", "r²SCAN+U can choose the wrong magnetic order, or give one to a crystal that really has none.", "With a U, an order of the d orbitals can distort a crystal far more than it really does."], "caution": "Some of these results are doubtful; see the notes after them.", "values": {"plasma_frequency_eV": 0.31, "rms_fermi_velocity_1e5_m_per_s": 0.24, "resistivity_times_mean_free_path_1e-16_ohm_m2": 134, "lowest_plasma_frequency_eV": 0.3, "highest_plasma_frequency_eV": 0.32, "resistivity_times_mean_free_path_along_best_axis_1e-16_ohm_m2": 129, "resistivity_times_mean_free_path_along_worst_axis_1e-16_ohm_m2": 146, "spin_polarisation_of_current_percent": 100}, "structure": {"cell": {"a": 7.323, "c": 18.345}, "sites": [["Eu", "3a", 0, 0, 0], ["Eu", "9d", 0.5, 0, 0.5], ["Mo", "3b", 0, 0, 0.5], ["Mo", "9e", 0.5, 0, 0], ["O", "6c", 0, 0, 0.1237], ["O", "18h", 0.1338, 0.8662, 0.4442], ["O", "18h", 0.1353, 0.8647, 0.6962]], "relaxed_in": "r²SCAN+U (U = 2.7 eV on Mo)", "starting_structure": "a calculated one from the Materials Project"}, "ground_state": {"method": "r²SCAN+U", "program": "dft", "energy_above_hull_meV_per_atom": 0, "magnetic_order": "ferromagnetic"}, "notes_on_the_results": {"notes": ["The plasma frequency is 0.32 eV in the ab plane and 0.30 along c, with a root mean square of 0.31.", "The resistivity times λ is 129 × 10⁻¹⁶ Ω m² in the ab plane and 146 along c, with a harmonic mean of 134.", "The mean plasma frequency is 0.31 eV for the majority spin and 0.00 eV for the minority spin, which add in squares. In these sums the two spins have 0.83 and 0.00 states per eV and atom. With one relaxation time, the current's spin polarisation is 100%, in favour of the majority spin.", "r²SCAN+U puts europium's filled 4f states too high, so the real crystal may be a semiconductor, with no Fermi surface.", "The remaining notes are on the crystal's structure and ground state.", "The crystal's relaxation began in space group Fd-3m with 22 atoms in the primitive cell, and didn't keep that symmetry.", "One compound that might be among its lowest competing phases, Eu₄Mo₄O₁₁ (from the Materials Project, space group Pbam, with 76 atoms in its primitive cell), went uncalculated, so the energy above the hull may be too low.", "Its Eu has a moment of about 6 μB, which marks it as trivalent, or nearly so. The real trivalent ion has no moment in its ground state, since its orbital moment, which is left out here, cancels its spin. r²SCAN+U also puts its one empty majority-spin 4f level at or just above the Fermi level, which closes any real gap or makes it far too narrow.", "The Mo ions lie on a symmetry axis and, by a rough count from the net moment, may have their d level partly filled. Uniform strains that split it led to no clearly lower state, but no run started from a Jahn–Teller distortion that alternates from ion to ion. So r²SCAN+U could have missed a gap that needs such a distortion, or an order of the orbitals or charges.", "The ground state's Fermi level lies about 0.1 eV below a gap of about 0.6 eV, with 3 holes between them for every 22 atoms. r²SCAN puts europium's filled 4f states too high, which often closes a gap, and then makes its magnetic order unreliable. In that functional the crystal's electrons nearly fill whole bands, so the real one may well be a semiconductor."]}, "run_times": {"this_property": ["r²SCAN+U single point with band energies, 5 runs (22 atoms, 7×7×7 k-mesh, spin-polarised): from 27 s (bands at 40 k-points) to 80 s (bands at 320 k-points) on 16 vCPUs (AMD EPYC), summing to 4.6 min.", "BoltzTraP2, band interpolation and Boltzmann transport, 3 runs (22 atoms, 8 bands): from 4 s (40 irreducible k-points) to 6 s (231 irreducible k-points) on 4 vCPUs (AMD EPYC), summing to 16 s.", "Together these used 75 vCPU-minutes."]}}